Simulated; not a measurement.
{"formula": "Ba3Sr3AuIn2", "space_group": "P-62m", "property": "magnetic ground state among collinear orders", "method": {"name": "r²SCAN", "program": "dft", "known_error": "On metals with no moment on V to Ni or in an f shell in our tests, it told rightly whether a magnet has a net moment or is an antiferromagnet in 4 of 7, gave moments to 7 of 18 that have no magnetic order, and made weak magnets' moments several times too large. Its competing phases and elements may have used any of our builds. Put on one zero, their energies agreed within 0.13 meV per atom in nine of ten, but about one magnetic run in fifty ended in another state."}, "notes": ["The moments are spins alone, and a site's is that within a sphere whose radius is about 0.4 of its atom's shortest bond.", "The values with spin–orbit coupling rest on a further run, with no atom moved and the spins started along c. All the others leave it out.", "r²SCAN can give a metal moments that are too large, or that the real one lacks, and can choose the wrong order."], "caution": "Some of these results are doubtful; see the notes after them.", "structure": {"cell": {"a": 9.693, "c": 4.645}, "sites": [["Ba", "3f", 0.4152, 0, 0], ["Sr", "3g", 0.7611, 0, 0.5], ["Au", "1a", 0, 0, 0], ["In", "2d", "1/3", "2/3", 0.5]], "relaxed_in": "r²SCAN", "starting_structure": "a calculated one from the Alexandria database"}, "values": {"magnetic_order": "ferromagnetic", "kind_of_order_is_decided_in_this_method": false, "net_moment_μB_per_formula_unit": 1.89, "magnetisation_T": 0.058, "site_moments_μB": {"Ba": 0.06, "Sr": 0.06, "Au": 0.09, "In": [0.33, -0.01]}, "spin_polarisation_at_fermi_level_percent": -22, "with_spin_orbit": {"sizes_of_spin_moments_μB": {"In": {"from": 0.02, "to": 0.31}}, "net_spin_moment_μB_per_formula_unit": 1.75}, "without_it_on_the_same_k_points": {"sizes_of_spin_moments_μB": {"In": {"from": 0.0, "to": 0.33}}, "net_spin_moment_μB_per_formula_unit": 1.96}}, "ground_state": {"method": "r²SCAN", "program": "dft", "energy_above_hull_meV_per_atom": 67}, "notes_on_the_results": {"notes": ["A rougher run with slight opposed spins ended close enough in energy to parallel spins that those may not be the lowest, so the kind of order isn't decided.", "By their coarse meshes of k-points, the list's energies can be several meV off.", "The polarisation is averaged over about 0.1 eV, and is negative since it favours the minority spin.", "This is the lowest state found from nine collinear starts. The list's distances and energies, per magnetic atom, are from rougher runs with fewer k-points, on the structure relaxed from parallel spins. With the two compared states relaxed and with the full k-points, the best other state lies 93 meV per magnetic atom higher. Most of the moment lies outside the spheres of the atoms that count as magnetic, so these energies aren't couplings between those atoms' spins. One rougher run, whose opposed spins are slight within the atomic spheres, ended 31 meV per magnetic atom above parallel spins, and isn't counted among the other states. So parallel spins may lead by less or not at all. The atoms that count as magnetic here are half of the In.", "In its magnetic order, a distortion shifts atoms by up to 0.01 Å, which is averaged out in the structure that is given.", "Spin–orbit coupling takes the ground state's density of states at the Fermi level from 0.52 to 0.62 per eV per atom."]}}